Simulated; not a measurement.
{"formula": "Li2Y2PaS6", "space_group": "C2/m", "property": "Bader charges", "method": {"name": "r²SCAN, with Bader's analysis of the density", "program": "our DFT code", "known_error": "In our tests on over 100 crystals, our DFT code's and VASP's mean charges of an element differed by 0.01 e in the median, and by about 0.3 e at most, in perchlorates, where our DFT code's match a calculation with all the electrons."}, "notes": ["A Bader charge is not an oxidation state: in a salt it's usually smaller, and in an alloy it also counts how the atoms share the space.", "Our own script averages the atoms' charges, and gives any maximum of the density on a bond between two like atoms of a non-metal or metalloid to those atoms.", "The values leave out spin–orbit coupling.", "The remaining notes are on the crystal's structure and ground state.", "Few compounds of Pa have been made, so a missing competing phase is likelier than usual.", "A partly filled 5f shell has several states in r²SCAN, and a calculation can end in one that is up to 0.1 eV per atom above the lowest, with another gap and another ranking of the magnetic orders.", "r²SCAN puts the filled 5f levels of protactinium too high and the empty ones too low, so the real gap may be much wider than r²SCAN's.", "With spin–orbit coupling a gap in r²SCAN is usually too narrow, so it needn't be nearer the real one than the gap without.", "r²SCAN can choose the wrong magnetic order, or give one to a crystal that really has none."], "caution": "The crystal's structure or ground state is in some doubt; see the notes after the results.", "values": {"mean_charges_e": {"Li": 0.91, "Y": 2.02, "Pa": 2.23, "S": -1.35}, "mean_basin_volumes_Å3": {"Li": 4.0, "Y": 14.4, "Pa": 19.9, "S": 32.5}}, "structure": {"cell": {"a": 6.891, "b": 11.912, "c": 6.556, "beta": 110.35}, "sites": [["Li", "4g", 0, 0.1719, 0], ["Y", "4h", 0, 0.3354, 0.5], ["Pa", "2c", 0, 0, 0.5], ["S", "4i", 0.2453, 0, 0.2558], ["S", "8j", 0.2425, 0.1696, 0.7437]], "relaxed_in": "r²SCAN", "starting_structure": "a calculated one from the Alexandria database"}, "ground_state": {"method": "r²SCAN", "program": "our DFT code", "energy_above_hull_meV_per_atom": 33, "magnetic_order": "ferromagnetic", "kind_of_order_is_decided_in_this_method": false}, "notes_on_the_results": {"notes": ["The remaining notes are on the crystal's structure and ground state.", "The ground state's moments on protactinium are the spins alone, without the orbital moments that spin–orbit coupling brings. The real moments on protactinium, and their order, may be quite different, or they may vanish.", "The magnetic order is undecided, since the lowest states are too close to rank with confidence.", "The gap depends on the order: in r²SCAN and on the same k-points, another state, with opposed spins and no net moment, has a gap that is 0.06 eV wider."]}, "run_times": {"this_property": ["Our DFT code, r²SCAN single point with Bader charges (11 atoms, 192 k-points, spin-polarised): 38 s on 16 vCPUs (Intel Xeon)."]}}